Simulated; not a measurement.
{"formula": "Ca2Pd3Sn2", "space_group": "C2/m", "property": "optical response and colour of a metal", "method": {"name": "r²SCAN", "program": "dft", "known_error": "In our tests on 21 metals, its reflectance near 633 nm missed the measured one by 4 percentage points in the median, but by 19 to 28 in copper, TiN and AuAl₂, and in an earlier test by 38 in VN."}, "notes": ["The spectrum is that of independent particles, without local fields or spin–orbit coupling. The free electrons' damping isn't calculated, but taken as 0.1 eV. The transitions between bands are smeared by 0.1 eV, and their lifetimes, which would smooth peaks and dips, are left out.", "A reflectance is a flat surface's at normal incidence, and the colour is that of its mirror reflection in daylight. They and ε are means over polarisations. The film is free-standing and has that mean ε, and the sunlight is AM1.5G. The sphere is far smaller than the wavelength, and a value for a range is a mean over photon energy.", "The lowest plasmon is taken as the first energy at which ε₁ rises through zero with an ε₂ under 2, or under 5 if that zero is sharp. The strongest peak of energy loss can lie far higher. Over 8 eV ε₁ often grazes zero, so the plasmon can be many eV wide, and another zero could have counted. Its energy hasn't been tested against measurement."], "structure": {"cell": {"a": 11.596, "b": 3.98, "c": 7.284, "beta": 114.26}, "sites": [["Ca", "4i", 0.3834, 0, 0.2362], ["Pd", "2a", 0, 0, 0], ["Pd", "4i", 0.11, 0, 0.4387], ["Sn", "4i", 0.3396, 0, 0.7608]], "relaxed_in": "r²SCAN", "starting_structure": "a calculated one from the Alexandria database"}, "values": {"unscreened_plasma_energy_of_free_electrons_eV": 3.79, "least_unscreened_plasma_energy_over_polarisations_eV": 2.83, "polarisation_of_plasmon_and_onset": "in the direction in which the crystal conducts best", "lowest_plasmon_eV": 11.92, "interband_onset_eV": null, "reflectance_percent": {"450 nm": 50, "550 nm": 49, "633 nm": 56, "650 nm": 57}, "permittivity_at_633_nm": {"ε1": -5.0, "ε2": 13}, "interband_ε2": {"0.5 eV": 57, "0.75 eV": 49, "1 eV": 31, "1.25 eV": 26, "1.5 eV": 20, "2 eV": 12, "3 eV": 8.4, "5 eV": 5.4}, "plasmonic_quality_−ε1/ε2_at_633_nm": 0.4, "colour_CIELAB": {"L*": 77, "a*": 3, "b*": 2, "C*": 4}, "sunlight_absorbed_by_an_opaque_piece_percent": 41, "daylight_through_a_10_nm_film_percent": 36, "width_of_hyperbolic_range_eV": 0.0, "absorption_of_a_small_sphere_in_water_um2_per_um3": {"400 to 700 nm": 23, "700 to 1350 nm": 6.2}, "mean_interband_ε2_from_800_to_2500_nm": 35}, "ground_state": {"method": "r²SCAN", "program": "dft", "energy_above_hull_meV_per_atom": 77, "magnetic_order": "none"}, "notes_on_the_results": {"notes": ["The free electrons' plasma energy is 3.79 eV (5.0 along b, 3.2 at 40° from c and 2.8 at 16° from a). The plasmon is given for light polarised in the direction in which the crystal conducts best. With the transitions between bands, the lowest plasmon lies at 11.92 eV, where that polarisation's ε₁ rises through zero and ε₂, with the free electrons' part, is 1.1.", "For light polarised in the direction in which the crystal conducts best, the ε₂ of the transitions between bands is already over 1 at 0.3 eV, the lowest energy that is looked at, so no onset is given. A clear window, in which it stays under 1 just above the plasmon, is looked for only where the plasmon lies under 5 eV.", "At 633 nm, by axis, ε is −12 + 12i along b, −1.6 + 13i at 46° from a and −1.1 + 12i at 22° from c. Depending on the polarisation, the reflectance runs from 46 to 71%, a contrast of 25 points.", "The absorption of a small sphere of it in water has no strong, clear peak between 0.5 and 5 eV, but rises to 81 μm² per μm³ by 5 eV. The sphere's plasmon needs ε₁ near −3.5 and a small ε₂.", "From 2.06 eV to 4.42 eV, ε₁ is negative for one polarisation and positive for another, and that is the widest of several such stretches. But to count as hyperbolic it has to be larger in size than ε₂ in both, and no such range is 0.05 eV wide. Within that stretch it comes nearest at 3.32 eV, where ε is −3.1 + 6.2i along b and 2.1 + 8.3i at 4° from a."]}, "run_times": {"this_property": ["r²SCAN single point with independent-particle optics (7 atoms, 432 k-points, 216-point k-mesh for the optics, 122 bands, k·p interpolation between the k-points): 71 s on 4 vCPUs (AMD EPYC)."]}}